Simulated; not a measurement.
{"formula": "MgIrCuIn", "space_group": "F-43m", "property": "plasma frequency and Fermi velocity", "method": {"name": "r²SCAN", "program": "The DFT code and BoltzTraP2 26.3.1", "known_error": "In our tests on 28 metals, its plasma frequencies missed the measured ones by 13% in the median and were mostly too high, most of all in the magnets Fe and FeSn, at 1.7 and 2.6 times the measured."}, "notes": ["BoltzTraP2 interpolated the bands from 120 irreducible k-points. The sums over the Fermi surface are at 300 K, without spin–orbit coupling. The plasma frequency is Drude's, unscreened. All electrons are taken to have one mean free path λ, which isn't calculated. Correlations that make electrons heavier are left out."], "values": {"plasma_frequency_eV": 6.92, "rms_fermi_velocity_1e5_m_per_s": 8.51, "resistivity_times_mean_free_path_1e-16_ohm_m2": 9.43}, "structure": {"cell": {"a": 6.323}, "sites": [["Mg", "4a", 0, 0, 0], ["Ir", "4c", 0.25, 0.25, 0.25], ["Cu", "4d", 0.75, 0.75, 0.75], ["In", "4b", 0.5, 0.5, 0.5]], "relaxed_in": "r²SCAN", "starting_structure": "a calculated one from the Open Quantum Materials Database"}, "ground_state": {"method": "r²SCAN", "program": "dft", "energy_above_hull_meV_per_atom": 90, "magnetic_order": "none"}, "notes_on_the_results": {"notes": ["On their own k-mesh, these sums have 0.40 states per eV and atom at the Fermi level."]}, "run_times": {"this_property": ["r²SCAN single point with band energies, 3 runs (4 atoms, 9×9×9 k-mesh): from 6 s (bands at 56 k-points) to 20 s (bands at 320 k-points) on 4 vCPUs (AMD EPYC), summing to 34 s.", "BoltzTraP2, band interpolation and Boltzmann transport, 2 runs (4 atoms, 3 bands): 8 s (56 irreducible k-points) and 10 s (120 irreducible k-points) on 4 vCPUs (AMD EPYC).", "Together these used 3.5 vCPU-minutes."]}}